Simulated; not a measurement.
{"conductor": "TiN (rock salt)", "space_group": "Fm-3m (225)", "shape": "a free-standing (100) film", "atoms_in_the_bare_cut's_repeat": "Ti5N5", "cover_on_the_upper_face": "H", "nominal_thickness_nm_at_r²SCAN's_lattice": 1.06, "series": ["The (100) films of TiN (rock salt), with H on the upper face", "Covers on the 1.06 nm (100) film of TiN (rock salt)"], "about": "The ballistic conductance counts the channels that are open along the current, with the atoms at rest. It's the most that this perfect periodic structure could pass, with ideal contacts, and isn't a resistivity: a real line conducts far less once it's longer than a mean free path, and roughness can scatter its surface's states most.", "method": "Plane-wave PAW DFT in VASP, in r²SCAN, PBEsol and RPBE, at 450 eV, with the datasets H, N and Ti_pv, about 13 Å of vacuum and no dipole correction. The structure is r²SCAN's, and in PBEsol and RPBE it's scaled evenly to that method's own bulk volume, without being relaxed again. The self-consistent run, which gives the work function, has a Gaussian smearing of 0.06 eV, and k-points that span 60 Å or more. In its fixed potential we took the bands and their slopes at 562 k-points in r²SCAN, on a mesh that is 3 times as fine near the Fermi level. Our own script then continued each level linearly across its cell of that mesh, found the chemical potential at 300 K, and averaged the number of open channels over the electrons' energies. The bulk's values are calculated likewise, along the same direction. The nominal thickness is that of a layer that holds the conductor's atoms at the bulk's mean volume for an atom. The adsorption energy is over the bare film and half of a molecule of H2, at 0 K and with no zero-point energy, so a negative one binds. 1 fΩ m² is 10⁻¹⁵ Ω m², and one quantum is 77.5 µS.", "structure_found_by": "It's a flat cut through the crystal. It keeps r²SCAN's bulk lattice along its plane, in the shortest repeat. PBEsol relaxed all its atoms, both as cut and from a shaken start with no symmetry. The shaken one ended no lower, to within 5 meV, so r²SCAN then relaxed the other. Longer repeats and other packings weren't searched, so it needn't be the lowest form, and a real film might reconstruct or break up. One H atom in each 2 of those repeats was then set on the upper face at 6 places in turn, and the whole film was shaken and relaxed in PBEsol. Those ended up to 0.07 eV apart, and r²SCAN relaxed the lowest, in any symmetry that it nearly had and that cost it no energy. It did the same for the next that was over 0.02 eV higher, and this is the lower of the two. Other coverages, other orders and starts beneath the face weren't tried. The cover has one atom in every 2 repeats of the bare film, or 5.6 per nm². It's perfectly ordered, so it changes the bands but scatters nothing. Its atoms lie 4.2 Å apart, in rows that are 4.2 Å apart and run at 45° to [011] and 0° to [001]. r²SCAN's relaxation has 0.1 eV of smearing, and k-points that span 40 Å or more. With those it also tried a start with parallel moments and one with mixed signs. No moment of 0.1 μB stayed that lowers the cell by 3 meV, so the final runs start with no spin.", "tests": "Our sums gave free electrons' exact conductance within 1% in one, two and three dimensions, but they can miscount at a node or a small gap, usually upwards, unless the mesh there is very fine. Several metals' bulk conductances are within about 1% of those that a second code, our DFT code, gave by another method, and CoSi's and CuAl2's within 3%. A finer mesh moved most tested bulks' by at most about 1%. In seven films, of Cu, Ru, Mo, NiAl, MoP, CoSi and NbAs, a cutoff of 600 eV, 5 Å more vacuum, denser k-points or a finer mesh for the bands moved r²SCAN's conductance by at most 1.1%, its excess energy by 0.4% and its work function by 0.03 eV (0.7%). ", "lab_check": "The conductance hasn't been checked against measurements. The work functions missed our check, on 24 clean faces of ten elements, in films of 1.5 nm or more, against Derry, Kern and Worth's recommended values (as arXiv:1902.07811 quotes them). On average r²SCAN's were 0.28 eV (5.9%) off, PBEsol's 0.20 eV (4.2%) and RPBE's 0.41 eV (8.7%), mostly too low, where our mark was 5%. Their changes between faces were 38 to 43% off, against a mark of 35%, though about 89% had the right sign.", "results": {"r²SCAN": {"ballistic_conductance_along": {"[011]": {"in_quanta_of_2e2_over_h_per_nm_of_width": 15.6, "per_area_of_the_cross_section_per_fOhm_m2": 1.14, "the_bulk's_per_fOhm_m2": 1.26, "over_the_bulk's": 0.907, "over_the_bare_film's": 0.891, "quanta_with_the_chemical_potential_shifted_by_eV": {"-0.2": 13.3, "-0.1": 14.4, "+0.1": 16.4, "+0.2": 17.0}, "conductivity_over_the_bulk's_if_all_states_had_one_lifetime": 0.818}, "[001]": {"in_quanta_of_2e2_over_h_per_nm_of_width": 13.9, "per_area_of_the_cross_section_per_fOhm_m2": 1.02, "the_bulk's_per_fOhm_m2": 1.13, "over_the_bulk's": 0.905, "over_the_bare_film's": 0.864, "quanta_with_the_chemical_potential_shifted_by_eV": {"-0.2": 12.4, "-0.1": 13.1, "+0.1": 14.6, "+0.2": 15.4}, "conductivity_over_the_bulk's_if_all_states_had_one_lifetime": 0.818}}, "density_of_states_at_the_chemical_potential_per_eV_and_atom_of_the_conductor": 0.392, "the_bulk's_density_of_states": 0.409, "mean_of_the_two_faces'_work_functions_eV": 4.08, "adsorption_energy_eV_per_atom": 0.34}, "PBEsol": {"lengths_scaled_by": 0.9933, "ballistic_conductance_along": {"[011]": {"in_quanta_of_2e2_over_h_per_nm_of_width": 15.7, "per_area_of_the_cross_section_per_fOhm_m2": 1.16, "the_bulk's_per_fOhm_m2": 1.27, "over_the_bulk's": 0.912, "over_the_bare_film's": 0.89, "quanta_with_the_chemical_potential_shifted_by_eV": {"-0.2": 13.3, "-0.1": 14.3, "+0.1": 16.7, "+0.2": 17.1}, "conductivity_over_the_bulk's_if_all_states_had_one_lifetime": 0.813}, "[001]": {"in_quanta_of_2e2_over_h_per_nm_of_width": 14.0, "per_area_of_the_cross_section_per_fOhm_m2": 1.03, "the_bulk's_per_fOhm_m2": 1.13, "over_the_bulk's": 0.911, "over_the_bare_film's": 0.864, "quanta_with_the_chemical_potential_shifted_by_eV": {"-0.2": 12.4, "-0.1": 13.0, "+0.1": 14.9, "+0.2": 15.4}, "conductivity_over_the_bulk's_if_all_states_had_one_lifetime": 0.813}}, "density_of_states_at_the_chemical_potential_per_eV_and_atom_of_the_conductor": 0.402, "the_bulk's_density_of_states": 0.404, "mean_of_the_two_faces'_work_functions_eV": 4.23, "adsorption_energy_eV_per_atom": 0.58}, "RPBE": {"lengths_scaled_by": 1.0095, "ballistic_conductance_along": {"[011]": {"in_quanta_of_2e2_over_h_per_nm_of_width": 15.4, "per_area_of_the_cross_section_per_fOhm_m2": 1.12, "the_bulk's_per_fOhm_m2": 1.23, "over_the_bulk's": 0.91, "over_the_bare_film's": 0.888, "quanta_with_the_chemical_potential_shifted_by_eV": {"-0.2": 13.1, "-0.1": 14.1, "+0.1": 16.5, "+0.2": 16.8}, "conductivity_over_the_bulk's_if_all_states_had_one_lifetime": 0.817}, "[001]": {"in_quanta_of_2e2_over_h_per_nm_of_width": 13.8, "per_area_of_the_cross_section_per_fOhm_m2": 1.0, "the_bulk's_per_fOhm_m2": 1.1, "over_the_bulk's": 0.91, "over_the_bare_film's": 0.862, "quanta_with_the_chemical_potential_shifted_by_eV": {"-0.2": 12.3, "-0.1": 12.8, "+0.1": 14.7, "+0.2": 15.2}, "conductivity_over_the_bulk's_if_all_states_had_one_lifetime": 0.817}}, "density_of_states_at_the_chemical_potential_per_eV_and_atom_of_the_conductor": 0.432, "the_bulk's_density_of_states": 0.44, "mean_of_the_two_faces'_work_functions_eV": 4.02, "adsorption_energy_eV_per_atom": 0.6}}, "agreement_on_the_conductance_per_area": {"[011]": {"range_across_methods_as_percent_of_their_mean": 3, "it_is": "below the bulk's in every method"}, "[001]": {"range_across_methods_as_percent_of_their_mean": 3, "it_is": "below the bulk's in every method"}}, "inside_the_film": {"about": "In r²SCAN. The shares of the conductance along [011] weigh each state by its projections on the atoms' spheres, which favour d orbitals.", "layers": 5, "spacings_of_the_top_layers_in_the_bulk_and_here_A": [[2.117, 2.132], [2.117, 2.134], [2.117, 2.123]], "the_cover": {"atoms_per_nm2": 5.6, "height_over_the_conductor's_highest_atom_A": 1.72, "bonds_within_1.25_times_its_shortest_A": {"Ti": [1.72]}, "percent_of_the_conductance": 0.0}, "percent_of_the_conductance_by_layer_from_the_top": [["Ti2N2", 14.8], ["Ti2N2", 19.9], ["Ti2N2", 20.9], ["Ti2N2", 23.6], ["Ti2N2", 20.8]]}, "structure_in_r²SCAN": {"repeat_A": [[2.9943, 2.9943, 0.0], [-2.9943, 2.9943, 0.0]], "currents'_directions": {"[011]": [1.0, 0.0, 0.0], "[001]": [0.707, 0.707, 0.0]}, "atoms_A": [["N", 1.493, 1.561, 7.404], ["Ti", -0.004, 0.064, 7.568], ["N", -0.004, 0.064, 9.56], ["Ti", 1.493, 1.561, 9.58], ["N", 1.493, 1.561, 11.704], ["Ti", -0.004, 0.064, 11.675], ["N", -0.004, 0.064, 13.816], ["Ti", 1.493, 1.561, 13.839], ["N", 1.493, 1.561, 15.958], ["Ti", -0.004, 0.064, 16.082], ["N", 1.493, 4.556, 7.404], ["Ti", -0.004, 3.059, 7.565], ["N", -0.004, 3.059, 9.586], ["Ti", 1.493, 4.556, 9.58], ["N", 1.493, 4.556, 11.704], ["Ti", -0.004, 3.059, 11.715], ["N", -0.004, 3.059, 13.84], ["Ti", 1.493, 4.556, 13.839], ["N", 1.493, 4.556, 15.958], ["Ti", -0.004, 3.059, 15.863], ["H", -0.004, 0.064, 17.803]]}, "notes_on_the_results": {"doubts": ["In r²SCAN the cover is unstable to its molecules at this coverage."]}, "run_times": ["r²SCAN relaxation of a bulk crystal, in VASP, 2 runs (2 atoms): 19 to 41 s each on 16 vCPUs (AMD EPYC).", "r²SCAN bands of a bulk crystal, in VASP (2 atoms): 343 s on 16 vCPUs (Intel Xeon).", "PBEsol relaxation of a bulk crystal, in VASP, 2 runs (2 atoms): 12 to 13 s each on 16 vCPUs (AMD EPYC, Intel Xeon).", "PBEsol bands of a bulk crystal, in VASP (2 atoms): 87 s on 16 vCPUs (Intel Xeon).", "RPBE relaxation of a bulk crystal, in VASP, 2 runs (2 atoms): 11 to 15 s each on 16 vCPUs (AMD EPYC, Intel Xeon).", "RPBE bands of a bulk crystal, in VASP (2 atoms): 105 s on 16 vCPUs (Intel Xeon).", "PBEsol relaxation of a film, in VASP, 10 runs (10 to 21 atoms): 119 to 3,399 s each on 16 vCPUs (AMD EPYC, Intel Xeon).", "r²SCAN relaxation of a film, in VASP, 3 runs (10 to 21 atoms): 548 to 1,072 s each on 16 vCPUs (AMD EPYC, Intel Xeon).", "r²SCAN single point of a film, in VASP, 7 runs (10 to 21 atoms): 178 to 936 s each on 16 vCPUs (AMD EPYC, Intel Xeon).", "r²SCAN bands of a film, in VASP, 2 runs (10 to 21 atoms): 3,534 to 6,128 s each on 16 vCPUs (AMD EPYC).", "r²SCAN single point of a bulk crystal, in VASP (2 atoms): 57 s on 16 vCPUs (Intel Xeon).", "PBEsol bands of a film, in VASP, 2 runs (10 to 21 atoms): 873 to 2,781 s each on 16 vCPUs (AMD EPYC).", "PBEsol single point of a bulk crystal, in VASP (2 atoms): 21 s on 16 vCPUs (Intel Xeon).", "RPBE bands of a film, in VASP, 2 runs (10 to 21 atoms): 1,130 to 3,395 s each on 16 vCPUs (AMD EPYC).", "RPBE single point of a bulk crystal, in VASP (2 atoms): 18 s on 16 vCPUs (Intel Xeon).", "PBEsol relaxation of a film, in VASP, which ended unfinished, 2 runs (21 atoms): 3,958 to 4,346 s each on 16 vCPUs (AMD EPYC).", "r²SCAN relaxation of a molecule, in VASP, 2 runs (2 atoms): 26 to 31 s each on 16 vCPUs (AMD EPYC).", "r²SCAN single point of a molecule, in VASP (2 atoms): 12 s on 16 vCPUs (AMD EPYC).", "PBEsol single point of a film, in VASP (10 atoms): 108 s on 16 vCPUs (Intel Xeon).", "PBEsol relaxation of a molecule, in VASP, 2 runs (2 atoms): 6 to 11 s each on 16 vCPUs (AMD EPYC, Intel Xeon).", "PBEsol single point of a molecule, in VASP (2 atoms): 7 s on 16 vCPUs (AMD EPYC).", "RPBE single point of a film, in VASP (10 atoms): 168 s on 16 vCPUs (Intel Xeon).", "RPBE relaxation of a molecule, in VASP, 2 runs (2 atoms): 6 to 25 s each on 16 vCPUs (AMD EPYC).", "RPBE single point of a molecule, in VASP (2 atoms): 8 s on 16 vCPUs (AMD EPYC)."]}